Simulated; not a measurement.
{"formula": "Ra3Sc2AmO9", "space_group": "P-3m1", "property": "band gap", "method": {"name": "HSE06, without phonons or spin–orbit coupling", "program": "our DFT code", "known_error": "We have no test on such magnets, and in our tests on four magnetic dioxides of actinides HSE06 missed the measured gap by 0.3 eV on average."}, "notes": ["The least direct gap is taken within one spin.", "With americium this gap may depend on the code: in our one test, of its diiodide, VASP's was 0.4 eV narrower than our DFT code's.", "HSE06 with spin–orbit coupling isn't set up here for magnets.", "Spin–orbit coupling, which is left out, splits a partly filled f shell, and may change this gap markedly.", "The remaining notes are on the crystal's structure and ground state.", "Nearly all the compounds of Am and Ra from which the hull is built are copies of like elements' compounds, so a missing competing phase is likelier than usual.", "A partly filled 5f shell has several states in r²SCAN, and a calculation can end in one that is up to 0.1 eV per atom above the lowest, with another gap and another ranking of the magnetic orders. In our tests against measurement, r²SCAN bound trivalent americium too weakly, by about 0.8 eV for each Am atom, and tetravalent by 0.4. So it can make americium divalent where it really isn't.", "r²SCAN puts the filled 5f levels of americium too high and the empty ones too low, so the real gap may be much wider than r²SCAN's, as it was by 1.5 to 2 eV in our tests of three dioxides.", "The ground state's two gaps alone don't show whether spin–orbit coupling has inverted the bands.", "r²SCAN can choose the wrong magnetic order, or give one to a crystal that really has none."], "caution": "The crystal's structure or ground state is in some doubt; see the notes after the results.", "values": {"band_gap_eV": 1.64, "gap_type": "indirect, but nearly direct", "valence_top_at": "Γ", "conduction_bottom_at": "A", "least_direct_gap_eV": 1.66, "least_direct_gap_at": "A", "band_gap_with_spin_orbit_eV": null}, "structure": {"cell": {"a": 5.993, "c": 7.382}, "sites": [["Ra", "1a", 0, 0, 0], ["Ra", "2d", "1/3", "2/3", 0.325], ["Sc", "2d", "1/3", "2/3", 0.8516], ["Am", "1b", 0, 0, 0.5], ["O", "3e", 0.5, 0, 0], ["O", "6i", 0.1634, 0.8366, 0.662]], "relaxed_in": "r²SCAN", "starting_structure": "a guess, made by putting other elements into another crystal's structure, with its cell estimated from like compounds, by learned potentials and a fit to DFT's volumes"}, "ground_state": {"method": "r²SCAN", "program": "our DFT code", "energy_above_hull_meV_per_atom": 0, "band_gap_eV": 0.29, "band_gap_with_spin_orbit_eV": 0.48, "magnetic_order": "ferromagnetic", "kind_of_order_is_decided_in_this_method": false}, "notes_on_the_results": {"notes": ["Both edges belong to the majority spin.", "The remaining notes are on the crystal's structure and ground state.", "The ground state's moments on americium are the spins alone, without the orbital moments that spin–orbit coupling brings. The real moments on americium, and their order, may be quite different, or they may vanish.", "The magnetic order is undecided, since an order that lay near or below parallel spins in rougher runs has no final run on this structure.", "A distortion to a lower symmetry shifts atoms by up to 0.03 Å, which is averaged out in the structure that is given."]}, "run_times": {"this_property": ["Our DFT code, HSE06 single point with band energies (15 atoms, 36 k-points, bands at 3 k-points, spin-polarised): 8.2 min on 32 vCPUs (Intel Xeon).", "Our DFT code, PBEsol+U single point, 4 runs (15 atoms, 16 k-points, spin-polarised): 20 to 30 s each on 4 vCPUs (Intel Xeon), summing to 95 s.", "Our DFT code, PBEsol+U search for the lowest filling of the orbitals (15 atoms, 16 k-points, spin-polarised, light settings): 4.1 min on 4 vCPUs (Intel Xeon).", "Our DFT code, HSE06 single point (15 atoms, 36 k-points, spin-polarised): 6.0 min on 16 vCPUs (Intel Xeon).", "Together these used 6.4 vCPU-hours."]}}